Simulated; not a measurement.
{"formula": "Cs2RbGe2Br7", "space_group": "C2/m", "property": "point defect", "of": {"defect": "Cs vacancy"}, "method": {"name": "HSE06 supercell at one k-point, with the atoms held where r²SCAN+rVV10 left them after a search in PBEsol, and corrected for its size", "program": "VASP 6.6.1, with our DFT code for the band gap and the permittivities, and pydefect 0.10.1 for the correction"}, "notes": ["Charges from +1 to −1 were calculated, in a supercell of 48 atoms whose images lie 11.0 Å apart. There, at one mean-value k-point, away from Γ, VASP relaxed seven defect structures with PBEsol, and then, with r²SCAN+rVV10, the best at each charge that the defect held. A relaxation stops, often at its first step in the second functional, once it is predicted to gain under 4 meV more in the first or 8 meV in the second, and that gain is counted. One that runs out of steps may have up to 50 meV left. The size correction (after Kumagai and Oba) uses a static permittivity of 19 to 29 by axis.", "A shallow level's depth isn't the hybrid's own, since the model takes its mass and permittivity from the study in r²SCAN.", "The remaining notes are on the crystal's structure and ground state.", "The gap of a halide in r²SCAN+rVV10 is typically 25 to 35% too narrow, by our tests."], "caution": "Some of these results are doubtful; see the notes after them.", "values": {"host_band_gap_eV": 1.77, "stable_charges": [0, -1], "transition_levels": [{"charges": "0/-1", "above_valence_band_eV": 0.0, "below_conduction_band_eV": 1.77, "kind": "shallow acceptor"}]}, "structure": {"cell": {"a": 7.816, "b": 7.761, "c": 14.751, "beta": 104.49}, "sites": [["Cs", "4i", 0.179, 0, 0.3608], ["Rb", "2a", 0, 0, 0], ["Ge", "4i", 0.388, 0, 0.8049], ["Br", "2b", 0, 0.5, 0], ["Br", "4i", 0.3012, 0, 0.611], ["Br", "8j", 0.1673, 0.2425, 0.8144]], "relaxed_in": "r²SCAN+rVV10", "starting_structure": "a calculated one from the Alexandria database"}, "ground_state": {"method": "r²SCAN+rVV10", "program": "our DFT code", "energy_above_hull_meV_per_atom": 22, "magnetic_order": "none"}, "notes_on_the_results": {"notes": ["VASP then ran HSE06 on two of the defect's structures and on the perfect cell, with the atoms held. Those are the states that were stable in r²SCAN or might become so, and the hybrid hasn't tested any other charge. The valence-band top is the perfect cell's highest level, moved by r²SCAN's step from its k-point to the true top, and the gap of 1.8 eV is HSE06's by our DFT code.", "As the Fermi level rises through the gap, the defect's charge goes from 0 to −1. (0/−1) is shallow: no deeper state of its hole was found, and a hydrogen-like model with a calculated band mass of 0.23 free-electron masses binds it by under 0.01 eV. No positive state was found to be stable in the gap.", "Counting from the valence-band top, the study from r²SCAN+rVV10's energies, in the same gap, has (0/−1) shallow, under 0.01 eV from the valence-band top by a hydrogen-like model.", "At a charge of −1, its 9 nearest Br (at first 3.57 to 3.98 Å away) move by up to 0.2 Å outwards and 0.1 Å inwards.", "In HSE06 some of the charge is in a band at a charge of 0, so that state is left out.", "These further numbers aren't settled. A state at a charge of 0 isn't counted, since some of the charge is in a band. If it is counted, then by HSE06's own states, at 0 and −1, (0/−1) lies 0.41 eV inside the valence band. The energy of so spread a hole depends on the cell. At its one k-point, the perfect crystal's highest filled level lies 0.61 eV below the valence-band top, and the hole gains up to 0.08 eV by exchange with itself."], "on_the_method": {"known_error": "This sort of defect wasn't checked systematically, but donors' levels deeper than 0.1 eV were 0.3 eV from measured ones on average, and anion vacancies' 0.5 eV."}}, "run_times": {"this_property": ["Our DFT code, r²SCAN single point, 2 runs (12 atoms): 13 s (24 k-points) and 27 s (96 k-points) on 4 vCPUs (Intel Xeon).", "Our DFT code, r²SCAN single point with band energies (12 atoms, 24 k-points, bands at 78 k-points): 15 s on 16 vCPUs (Intel Xeon).", "Our DFT code, r²SCAN single point with band energies, 3 runs (12 atoms): from 19 s (48 k-points, bands at 4 k-points) to 24 s (24 k-points, bands at 30 k-points) on 4 vCPUs (Intel Xeon), summing to 66 s.", "Our DFT code, HSE06 single point (12 atoms, 48 k-points): 2.2 min on 32 vCPUs (Intel Xeon).", "Our DFT code, r²SCAN DFPT Γ-point phonons, permittivity and Born charges with their ground state (12 atoms, 72 k-points, 432-point k-mesh for the density and further k-points of its own for the field's response): 6.2 min on 16 vCPUs (Intel Xeon).", "Our DFT code, r²SCAN DFPT Γ-point phonons with their ground state (12 atoms, 243 k-points): 2.9 min on 16 vCPUs (Intel Xeon).", "pydefect, finite-size charge corrections, 15 runs: 2 to 3 s each on 4 vCPUs (AMD EPYC), summing to 36 s.", "Its runs, timed or not, include those on the perfect crystal, and the semilocal search for the defect's structures."]}}